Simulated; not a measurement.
{"formula": "Ag2CuHgF6", "space_group": "P2_1/c", "property": "relaxed structure and formation energy", "method": {"name": "r²SCAN+U (U = 3 eV on Cu)", "program": "dft", "known_error": "On oxides, oxysalts and halides of mono- and divalent Cu in our tests, each left out of the fit of its elements' energies, it missed measured formation enthalpies by 0.02 eV per atom on average. Its competing phases and elements may have used any of our builds. Put on one zero, their energies agreed within 0.13 meV per atom in nine of ten, but about one magnetic run in fifty ended in another state."}, "notes": ["A learned potential took the relaxation's first steps, and DFT finished it. No distortion of lower symmetry was looked for, except any that an order of spins or orbitals brings, so the crystal may be unstable against one.", "The values with spin–orbit coupling rest on a further run, with no atom moved and the spins started along c. All the others leave it out.", "The hull is built from a list of measured and predicted phases of these elements, in the same method. Most of those were relaxed by a learned potential and then loosely by DFT, which in a few left the potential's cell as it was.", "The energies of the metals with a U, and of O₂, F₂ and Cl₂, each have a shift that is fitted to measured formation enthalpies.", "A label such as F1 counts that element's sites, in the structure's order.", "The formation energy is relative to fcc Ag, Cu's fitted energy, solid Hg and F₂'s fitted energy.", "Our list of phases has no other structure of this formula, so none was compared.", "In our tests on five chlorides and bromides, the gap in r²SCAN with a U was up to 1.5 eV too narrow. We have tested no fluoride, whose gap may be several eV too narrow.", "r²SCAN+U can choose the wrong magnetic order, or give one to a crystal that really has none.", "Where Cu is beyond divalent, the gap and the moments can be false: r²SCAN with a U gave both to LaCuO₃, whose films are paramagnetic metals (Wang et al., arXiv:2504.07369, 2025)."], "caution": "Some of these results are doubtful; see the notes after them.", "values": {"formation_energy_eV_per_atom": -1.506, "energy_above_hull_meV_per_atom": 27, "band_gap_eV": 1.12, "gap_is_direct": false, "least_direct_gap_eV": 1.18, "density_g_per_cm3": 7.03, "volume_Å3_per_atom": 14.03, "magnetic_order": "ferromagnetic", "kind_of_order_is_decided_in_this_method": false, "net_moment_μB_per_formula_unit": 1.0, "formation_energy_with_spin_orbit_eV_per_atom": -1.499, "band_gap_with_spin_orbit_eV": 1.05, "dimensions_of_bonding": 3, "is_polar": false, "nearest_neighbours_Å": {"Cu–F": 1.92, "Hg–F": 2.11, "Ag–F": 2.41}, "neighbours": {"Ag": "6 F at 2.41 to 2.69 Å [2 more F at 2.95 to 3.00 Å]", "Cu": "6 F (2 at 1.92, 2 at 1.93 and 2 at 2.24 Å) [CuF₆ octahedron, uneven bonds]", "Hg": "6 F (2 at 2.11, 2 at 2.45 and 2 at 2.47 Å, the nearest two 180° apart)", "F1": "1 Cu at 1.93 Å, 2 Ag at 2.41 and 2.44 Å and 1 Hg at 2.45 Å", "F2": "1 Cu at 1.92 Å, 2 Ag at 2.41 and 2.67 Å and 1 Hg at 2.47 Å", "F3": "1 Hg at 2.11 Å, 1 Cu at 2.24 Å and 2 Ag at 2.41 and 2.69 Å"}, "shortest_distances_of_other_pairs_Å": {"Ag–Cu": 3.31, "Ag–Hg": 3.33, "Ag–Ag": 3.98}, "lowest_mixture_of_other_formulas": [{"formula": "Ag2CuF4", "space_group": "P2_1/c", "share_of_atoms": 0.7, "formation_energy_eV_per_atom": -1.491, "structure_is_from": "our own calculations"}, {"formula": "HgF2", "space_group": "Fm-3m", "share_of_atoms": 0.3, "formation_energy_eV_per_atom": -1.628, "structure_is_from": "the Materials Project"}], "energy_above_that_mixture_meV_per_atom": 27}, "structure": {"cell": {"a": 5.749, "b": 5.924, "c": 10.041, "beta": 124.88}, "sites": [["Ag", "4e", 0.2671, 0.061, 0.7479], ["Cu", "2a", 0, 0, 0], ["Hg", "2d", 0.5, 0, 0.5], ["F", "4e", 0.1003, 0.0556, 0.2162], ["F", "4e", 0.2313, 0.7328, 0.0717], ["F", "4e", 0.3787, 0.2032, 0.0612]], "relaxed_in": "r²SCAN+U (U = 3 eV on Cu)", "before_relaxation": {"source": "a calculated one from the Alexandria database", "space_group": "P2_1/c", "cell": {"a": 5.929, "b": 5.973, "c": 10.259, "beta": 124.88}, "sites": [["Ag", "4e", 0.2641, 0.0552, 0.7488], ["Cu", "2a", 0, 0, 0], ["Hg", "2d", 0.5, 0, 0.5], ["F", "4e", 0.1024, 0.0573, 0.215], ["F", "4e", 0.227, 0.7315, 0.0699], ["F", "4e", 0.3757, 0.2025, 0.0603]]}}, "notes_on_the_results": {"notes": ["The lowest orders that were compared lie within 1 meV per magnetic atom of each other, so in this method the crystal would order only below about 10 K, if at all, unless other pairs of spins couple more strongly.", "Through its 6 F, Ag shares edges with 2 Ag, 2 Cu and 2 Hg, and corners with 2 Ag (Ag–F–Ag 124°), 2 Cu and 2 Hg. Through its 6 F, Cu shares edges with 4 Ag, and corners with 4 Ag and 6 Hg. Through its 6 F, Hg shares edges with 4 Ag, and corners with 4 Ag and 6 Cu.", "The magnetic order is undecided, since the lowest states are too close to rank with confidence.", "Occupations of the d shells' natural orbitals, out of 1 for each spin, with U = 3 eV on Cu: Cu, majority 1.00 × 2, 0.99 × 3 and minority 1.00 × 2, 0.99, 0.98, 0.22.", "The electrons with a U may settle in several states, and this is the lowest that a search found in this cell.", "The band gap runs from the top of the valence bands at the zone-boundary point k = (0.5, 0, 0) in the minority spin to the bottom of the conduction bands at Γ in the other. The least direct gap within one spin lies at Γ. Here k is in the reciprocal axes of the conventional cell."]}, "run_times": {"relaxation_and_ground_state": ["The learned potential PET-MAD, first guess at the structure, which DFT may not use (20 atoms): 17 s on 4 vCPUs (AMD EPYC).", "r²SCAN+U single point, 9 runs (20 atoms): from 15 s (24 k-points, light settings) to 47 s (36 k-points, spin-polarised) on 4 vCPUs (Intel Xeon), summing to 4.7 min.", "r²SCAN+U single point, 10 runs (spin-polarised): from 22 s (40 atoms, 12 k-points, light settings) to 2.7 min (40 atoms, 80 k-points) on 16 vCPUs (Intel Xeon), summing to 9.1 min.", "r²SCAN+U search for the lowest filling of the orbitals, 2 runs (20 atoms, 8 k-points, spin-polarised, light settings): 33 s to 4.0 min each on 4 vCPUs (Intel Xeon).", "r²SCAN+U relaxation (20 atoms, 36 k-points, spin-polarised, 7 steps): 35 s on 16 vCPUs (Intel Xeon).", "r²SCAN+U single point with band energies, 4 runs (20 atoms, spin-polarised): from 12 s (24 k-points, bands at 13 k-points) to 50 s (160 k-points, bands at 10 k-points) on 16 vCPUs (Intel Xeon), summing to 2.4 min.", "r²SCAN+U+SOC single point with band energies (20 atoms, 24 k-points, bands at 13 k-points): 48 s on 16 vCPUs (Intel Xeon).", "Together these used 4.1 vCPU-hours."]}}